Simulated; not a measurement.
{"formula": "V5Mn4Pd", "space_group": "P4/mmm", "property": "magnetic moments under pressure", "method": {"name": "r²SCAN, from cells of slightly less and more volume with the shape and atoms relaxed, at 0 K", "program": "dft", "known_error": "In our tests of r²SCAN on three strongly magnetic metals, the net moment's fall with pressure was within 12% of the measured one in two of them, but three times too small in YFe₂, and in 29 crystals whose d ln m/d ln V was 1 or more, another meta-GGA found no magnetic order in half, and typically differed by a factor of two in the rest."}, "notes": ["r²SCAN can give V, Cr or Mn moments that are too large, or that the real metal lacks, and may then make it far too soft. In one test, on ten metals in which a third or more of the atoms were of those elements and had at least 1 μB, three bulk moduli were 24 to 43% below the measured ones, and the rest within 18%.", "The remaining notes are on the crystal's structure and ground state.", "r²SCAN can give a metal moments that are too large, or that the real one lacks, and can choose the wrong order.", "r²SCAN's large moments on V made several metals' volumes over 5% too large in our tests."], "values": {"log_moment_slope_with_log_volume": 1.93, "hydrostatic_bulk_modulus_GPa": 98.1}, "structure": {"cell": {"a": 2.968, "c": 15.441}, "sites": [["V", "1a", 0, 0, 0], ["V", "2g", 0, 0, 0.1943], ["V", "2g", 0, 0, 0.3879], ["Mn", "2h", 0.5, 0.5, 0.0968], ["Mn", "2h", 0.5, 0.5, 0.2905], ["Pd", "1d", 0.5, 0.5, 0.5]], "relaxed_in": "r²SCAN", "starting_structure": "a calculated one from the Alexandria database"}, "ground_state": {"method": "r²SCAN", "program": "dft", "energy_above_hull_meV_per_atom": 64, "magnetic_order": "ferrimagnetic"}, "notes_on_the_results": {"notes": ["With 2% less and more volume (steps of 0.02 in ln V), and the shape and atoms relaxed, in the same magnetic order, the pressure changes by +2.05 and −1.88 GPa, which is a bulk modulus of 98.1 GPa. Each 1% of volume changes a by 0.40% and c by 0.20%.", "The integral of the spin density's size, which is 2.33 μB per atom, changes by −4.01% when squeezed and by +3.72% when stretched, so d ln m/d ln V is 1.93. The net moment changes by +0.076 and −0.074 μB per formula unit."]}, "run_times": {"this_property": ["r²SCAN relaxation in a fixed cell, 5 runs (10 atoms, 676 k-points, spin-polarised): from 12 s (1 step) to 30 s (4 steps) on 16 vCPUs (AMD EPYC), summing to 1.7 min."]}}